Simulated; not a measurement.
{"conductor": "Pd2Si (Fe2P type)", "space_group": "P-62m (189)", "shape": "a free-standing (10-10) film with both faces ending in Pd that, as cut, lies 0.34 Å above the next layer, of Si", "atoms_in_the_bare_cut's_repeat": "Pd12Si6", "nominal_thickness_nm_at_r²SCAN's_lattice": 1.12, "series": ["The (10-10) films of Pd2Si (Fe2P type) with both faces ending in Pd that, as cut, lies 0.34 Å above the next layer, of Si", "Conductors' bare films of about 1.15 nm in thickness"], "about": "The ballistic conductance counts the channels that are open along the current, with the atoms at rest. It's the most that this perfect periodic structure could pass, with ideal contacts, and isn't a resistivity: a real line conducts far less once it's longer than a mean free path, and roughness can scatter its surface's states most.", "method": "Plane-wave PAW DFT in VASP, in r²SCAN, PBEsol, RPBE and PBEsol+SOC, at 450 eV, with the datasets Si and Pd, about 15 Å of vacuum and no dipole correction. The structure is r²SCAN's, and in PBEsol and RPBE it's scaled evenly to that method's own bulk volume, without being relaxed again. PBEsol+SOC adds spin–orbit coupling to PBEsol's converged potential, without further self-consistency. The self-consistent run, which gives the work function, has a Gaussian smearing of 0.06 eV, and k-points that span 60 Å or more. In its fixed potential we took the bands and their slopes at 91 k-points in r²SCAN. Our own script then continued each level linearly across its cell of that mesh, found the chemical potential at 300 K, and averaged the number of open channels over the electrons' energies. The bulk's values are calculated likewise, along the same direction. The nominal thickness is that of a layer that holds the conductor's atoms at the bulk's mean volume for an atom. The excess energy is at 0 K, over as much of the bulk crystal as its atoms make. 1 fΩ m² is 10⁻¹⁵ Ω m², and one quantum is 77.5 µS.", "structure_found_by": "It's a flat cut through the crystal. It keeps r²SCAN's bulk lattice along its plane, in the shortest repeat. PBEsol relaxed all its atoms, both as cut and from a shaken start with no symmetry. The shaken one ended no lower, to within 7 meV, so r²SCAN then relaxed the other. Longer repeats and other packings weren't searched, so it needn't be the lowest form, and a real film might reconstruct or break up. r²SCAN's relaxation has 0.1 eV of smearing, and k-points that span 40 Å or more. With those it also tried a start with parallel moments and one with mixed signs. No moment of 0.1 μB stayed that lowers the cell by 3 meV, so the final runs start with no spin.", "tests": "Our sums gave free electrons' exact conductance within 1% in one, two and three dimensions, but they can miscount at a node or a small gap, usually upwards, unless the mesh there is very fine. Several metals' bulk conductances are within about 1% of those that a second code, our DFT code, gave by another method, and CoSi's and CuAl2's within 3%. A finer mesh moved most tested bulks' by at most about 1%. In seven films, of Cu, Ru, Mo, NiAl, MoP, CoSi and NbAs, a cutoff of 600 eV, 5 Å more vacuum, denser k-points or a finer mesh for the bands moved r²SCAN's conductance by at most 1.1%, its excess energy by 0.4% and its work function by 0.03 eV (0.7%). ", "lab_check": "The conductance hasn't been checked against measurements. The work functions missed our check, on 24 clean faces of ten elements, in films of 1.5 nm or more, against Derry, Kern and Worth's recommended values (as arXiv:1902.07811 quotes them). On average r²SCAN's were 0.28 eV (5.9%) off, PBEsol's 0.20 eV (4.2%) and RPBE's 0.41 eV (8.7%), mostly too low, where our mark was 5%. Their changes between faces were 38 to 43% off, against a mark of 35%, though about 89% had the right sign.", "results": {"r²SCAN": {"ballistic_conductance_along": {"[0001]": {"in_quanta_of_2e2_over_h_per_nm_of_width": 5.12, "per_area_of_the_cross_section_per_fOhm_m2": 0.354, "the_bulk's_per_fOhm_m2": 0.469, "over_the_bulk's": 0.754, "quanta_with_the_chemical_potential_shifted_by_eV": {"-0.2": 5.41, "-0.1": 4.46, "+0.1": 5.88, "+0.2": 5.71}, "conductivity_over_the_bulk's_if_all_states_had_one_lifetime": 0.535}, "[1-210]": {"in_quanta_of_2e2_over_h_per_nm_of_width": 4.89, "per_area_of_the_cross_section_per_fOhm_m2": 0.338, "the_bulk's_per_fOhm_m2": 0.357, "over_the_bulk's": 0.944, "quanta_with_the_chemical_potential_shifted_by_eV": {"-0.2": 5.11, "-0.1": 3.9, "+0.1": 5.33, "+0.2": 5.4}, "conductivity_over_the_bulk's_if_all_states_had_one_lifetime": 0.634}}, "density_of_states_at_the_chemical_potential_per_eV_and_atom_of_the_conductor": 0.242, "the_bulk's_density_of_states": 0.192, "work_function_eV": 4.71, "excess_energy_eV_per_atom": 0.242, "excess_energy_per_nominal_surface_J_m2": 1.54}, "PBEsol": {"lengths_scaled_by": 0.9935, "ballistic_conductance_along": {"[0001]": {"in_quanta_of_2e2_over_h_per_nm_of_width": 5.02, "per_area_of_the_cross_section_per_fOhm_m2": 0.349, "the_bulk's_per_fOhm_m2": 0.478, "over_the_bulk's": 0.73, "quanta_with_the_chemical_potential_shifted_by_eV": {"-0.2": 5.59, "-0.1": 4.54, "+0.1": 5.86, "+0.2": 5.74}, "conductivity_over_the_bulk's_if_all_states_had_one_lifetime": 0.53}, "[1-210]": {"in_quanta_of_2e2_over_h_per_nm_of_width": 4.73, "per_area_of_the_cross_section_per_fOhm_m2": 0.328, "the_bulk's_per_fOhm_m2": 0.353, "over_the_bulk's": 0.931, "quanta_with_the_chemical_potential_shifted_by_eV": {"-0.2": 5.31, "-0.1": 4.02, "+0.1": 5.37, "+0.2": 5.32}, "conductivity_over_the_bulk's_if_all_states_had_one_lifetime": 0.663}}, "density_of_states_at_the_chemical_potential_per_eV_and_atom_of_the_conductor": 0.239, "the_bulk's_density_of_states": 0.198, "work_function_eV": 4.81, "excess_energy_eV_per_atom": 0.267, "excess_energy_per_nominal_surface_J_m2": 1.72}, "RPBE": {"lengths_scaled_by": 1.0131, "ballistic_conductance_along": {"[0001]": {"in_quanta_of_2e2_over_h_per_nm_of_width": 5.3, "per_area_of_the_cross_section_per_fOhm_m2": 0.361, "the_bulk's_per_fOhm_m2": 0.475, "over_the_bulk's": 0.76, "quanta_with_the_chemical_potential_shifted_by_eV": {"-0.2": 5.65, "-0.1": 4.63, "+0.1": 5.9, "+0.2": 5.64}, "conductivity_over_the_bulk's_if_all_states_had_one_lifetime": 0.527}, "[1-210]": {"in_quanta_of_2e2_over_h_per_nm_of_width": 4.8, "per_area_of_the_cross_section_per_fOhm_m2": 0.327, "the_bulk's_per_fOhm_m2": 0.359, "over_the_bulk's": 0.911, "quanta_with_the_chemical_potential_shifted_by_eV": {"-0.2": 5.37, "-0.1": 4.16, "+0.1": 5.35, "+0.2": 5.54}, "conductivity_over_the_bulk's_if_all_states_had_one_lifetime": 0.616}}, "density_of_states_at_the_chemical_potential_per_eV_and_atom_of_the_conductor": 0.273, "the_bulk's_density_of_states": 0.212, "work_function_eV": 4.52, "excess_energy_eV_per_atom": 0.189, "excess_energy_per_nominal_surface_J_m2": 1.17}, "PBEsol+SOC": {"lengths_scaled_by": 0.9935, "ballistic_conductance_along": {"[0001]": {"in_quanta_of_2e2_over_h_per_nm_of_width": 4.8, "per_area_of_the_cross_section_per_fOhm_m2": 0.333, "the_bulk's_per_fOhm_m2": 0.475, "over_the_bulk's": 0.702, "quanta_with_the_chemical_potential_shifted_by_eV": {"-0.2": 5.45, "-0.1": 4.43, "+0.1": 5.62, "+0.2": 5.6}, "conductivity_over_the_bulk's_if_all_states_had_one_lifetime": 0.514}, "[1-210]": {"in_quanta_of_2e2_over_h_per_nm_of_width": 4.67, "per_area_of_the_cross_section_per_fOhm_m2": 0.325, "the_bulk's_per_fOhm_m2": 0.35, "over_the_bulk's": 0.928, "quanta_with_the_chemical_potential_shifted_by_eV": {"-0.2": 5.06, "-0.1": 3.93, "+0.1": 5.14, "+0.2": 4.98}, "conductivity_over_the_bulk's_if_all_states_had_one_lifetime": 0.625}}, "density_of_states_at_the_chemical_potential_per_eV_and_atom_of_the_conductor": 0.237, "the_bulk's_density_of_states": 0.199}}, "agreement_on_the_conductance_per_area": {"[0001]": {"range_across_methods_as_percent_of_their_mean": 8, "it_is": "below the bulk's in every method"}, "[1-210]": {"range_across_methods_as_percent_of_their_mean": 4, "it_is": "below the bulk's in every method"}}, "inside_the_film": {"about": "In r²SCAN. The shares of the conductance along [0001] weigh each state by its projections on the atoms' spheres, which favour d orbitals.", "layers": 14, "spacings_of_the_top_layers_in_the_bulk_and_here_A": [[0.338, 0.255], [0.385, 0.197], [1.485, 1.536]], "percent_of_the_conductance_by_layer_from_the_top": [["Pd", 8.9], ["Si", 3.4], ["Pd", 7.2], ["Pd2Si", 15.2], ["Pd", 5.9], ["Si", 2.9], ["Pd", 6.4], ["Pd", 6.4], ["Si", 2.9], ["Pd", 5.9], ["Pd2Si", 15.2], ["Pd", 7.2], ["Si", 3.4], ["Pd", 8.9]]}, "structure_in_r²SCAN": {"repeat_A": [[3.5042, 0.0, 0.0], [0.0, 6.4791, 0.0]], "currents'_directions": {"[0001]": [1.0, 0.0, 0.0], "[1-210]": [0.0, -1.0, 0.0]}, "atoms_A": [["Pd", 1.752, 4.884, 7.679], ["Si", 3.504, 6.496, 7.934], ["Pd", 3.504, 2.412, 8.131], ["Pd", 1.752, 7.151, 9.588], ["Pd", 3.504, 4.898, 9.829], ["Si", 1.752, 3.2, 9.586], ["Pd", 3.504, 2.297, 11.122], ["Si", 3.504, 6.425, 11.627], ["Pd", 1.752, 4.35, 11.981], ["Pd", 1.752, 1.11, 13.019], ["Si", 3.504, 3.185, 13.373], ["Pd", 3.504, 5.537, 13.878], ["Pd", 1.752, 3.911, 15.412], ["Pd", 3.504, 1.659, 15.171], ["Si", 1.752, 6.44, 15.414], ["Pd", 3.504, 5.652, 16.869], ["Si", 3.504, 3.257, 17.066], ["Pd", 1.752, 1.645, 17.321]]}, "run_times": ["r²SCAN relaxation of a bulk crystal, in VASP, 2 runs (9 atoms): 97 to 179 s each on 16 vCPUs (AMD EPYC, Intel Xeon).", "r²SCAN bands of a bulk crystal, in VASP (9 atoms): 724 s on 32 vCPUs (AMD EPYC).", "PBEsol relaxation of a bulk crystal, in VASP, 2 runs (9 atoms): 49 to 246 s each on 16 vCPUs (AMD EPYC).", "PBEsol bands of a bulk crystal, in VASP (9 atoms): 239 s on 32 vCPUs (AMD EPYC).", "RPBE relaxation of a bulk crystal, in VASP, 2 runs (9 atoms): 89 to 162 s each on 16 vCPUs (AMD EPYC).", "RPBE bands of a bulk crystal, in VASP (9 atoms): 246 s on 32 vCPUs (AMD EPYC).", "PBEsol bands with spin–orbit coupling of a bulk crystal, in VASP (9 atoms): 772 s on 32 vCPUs (AMD EPYC).", "PBEsol relaxation of a film, in VASP, 2 runs (18 atoms): 449 to 1,256 s each on 16 vCPUs (AMD EPYC, Intel Xeon).", "r²SCAN relaxation of a film, in VASP (18 atoms): 1,763 s on 16 vCPUs (Intel Xeon).", "r²SCAN single point of a film, in VASP, 2 runs (18 atoms): 805 to 1,471 s each on 16 vCPUs (AMD EPYC, Intel Xeon).", "r²SCAN bands of a film, in VASP (18 atoms): 2,339 s on 16 vCPUs (AMD EPYC).", "r²SCAN single point of a bulk crystal, in VASP (9 atoms): 484 s on 16 vCPUs (AMD EPYC).", "PBEsol bands of a film, in VASP (18 atoms): 653 s on 16 vCPUs (AMD EPYC).", "PBEsol single point of a bulk crystal, in VASP (9 atoms): 136 s on 16 vCPUs (AMD EPYC).", "RPBE bands of a film, in VASP (18 atoms): 1,710 s on 16 vCPUs (Intel Xeon).", "RPBE single point of a bulk crystal, in VASP (9 atoms): 285 s on 16 vCPUs (AMD EPYC).", "PBEsol bands with spin–orbit coupling of a film, in VASP (18 atoms): 2,895 s on 16 vCPUs (Intel Xeon)."]}